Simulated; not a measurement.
{"formula": "MgSiP2", "space_group": "I-42d", "property": "point defect", "of": {"defect": "P vacancy"}, "method": {"name": "DD-RSH-CAM supercell at one k-point, with the atoms held where r²SCAN left them after a search in PBEsol, and corrected for its size", "program": "VASP 6.6.1, with our DFT code for the band gap and the permittivities, and pydefect 0.10.1 for the correction", "known_error": "Seven anion vacancies' levels were 0.2 eV from measured ones on average."}, "notes": ["Charges from +3 to −3 were calculated, in a supercell of 48 atoms whose images lie 10.4 Å apart. There, at one mean-value k-point, away from Γ, VASP relaxed 20 defect structures with PBEsol, and then, with r²SCAN, the best at each charge that the defect held. A relaxation stops, often at its first step in the second functional, once it is predicted to gain under 4 meV more in the first or 8 meV in the second, and that gain is counted. One that runs out of steps may have up to 50 meV left. The size correction (after Kumagai and Oba) uses a static permittivity of 10.0 to 10.4 by axis.", "The remaining notes are on the crystal's structure and ground state.", "The gap in r²SCAN is typically 20 to 30% too narrow, by our tests."], "caution": "Some of these results are doubtful; see the notes after them.", "structure": {"cell": {"a": 5.722, "c": 10.192}, "sites": [["Mg", "4a", 0, 0, 0], ["Si", "4b", 0, 0, 0.5], ["P", "8d", 0.2927, 0.25, 0.125]], "relaxed_in": "r²SCAN", "starting_structure": "a calculated one from the Open Quantum Materials Database"}, "values": {"host_band_gap_eV": 2.18, "stable_charges": [3, 2, 1, 0, -1], "transition_levels": [{"charges": "+3/+2", "above_valence_band_eV": 0.47, "below_conduction_band_eV": 1.71}, {"charges": "+2/+1", "above_valence_band_eV": 0.49, "below_conduction_band_eV": 1.69}, {"charges": "+1/0", "above_valence_band_eV": 1.24, "below_conduction_band_eV": 0.94}, {"charges": "0/-1", "above_valence_band_eV": 1.65, "below_conduction_band_eV": 0.53}]}, "ground_state": {"method": "r²SCAN", "program": "our DFT code", "energy_above_hull_meV_per_atom": 0, "magnetic_order": "none"}, "notes_on_the_results": {"notes": ["VASP then ran DD-RSH-CAM on five of the defect's structures and on the perfect cell, with the atoms held. Those are the states that were stable in r²SCAN or might become so, and the hybrid hasn't tested any other charge. The valence-band top is the perfect cell's highest level, moved by r²SCAN's step from its k-point to the true top, and the gap of 2.2 eV is DD-RSH-CAM's by our DFT code. DD-RSH-CAM's share of exact exchange falls from 100% at short range to 13% at long range, which is the inverse of the crystal's electronic permittivity, and is half way between at 0.4 Å.", "As the Fermi level rises through the gap, the defect's charge goes from +3 to +2, then +1, then 0, then −1. (+3/+2) lies 0.47 eV above the valence-band top and 1.71 eV below the conduction-band bottom. (+2/+1) lies 0.49 eV above the valence-band top and 1.69 eV below the conduction-band bottom. (+1/0) lies 1.24 eV above the valence-band top and 0.94 eV below the conduction-band bottom. (0/−1) lies 1.65 eV above the valence-band top and 0.53 eV below the conduction-band bottom.", "Counting from the valence-band top, the study from r²SCAN's energies, in HSE06's gap of 2.0 eV, has (+3/+2) at 0.30 eV; (+2/+1) at 0.33 eV; (+1/0) at 1.13 eV; (0/−1) at 1.55 eV. That puts (+3/+2) 1.70 eV, (+2/+1) 1.67 eV, (+1/0) 0.87 eV and (0/−1) 0.45 eV below HSE06's conduction-band bottom.", "At a charge of +3, its 2 nearest Si (at first 2.25 Å away) move about 0.6 Å outwards, and its 2 nearest Mg (at first 2.54 Å away) move about 0.35 Å outwards. At a charge of +2, with one unpaired electron and 45% of the atoms' spin on one Si, its 2 nearest Si (at first 2.25 Å away) move by 0.1 to 0.5 Å outwards, and its 2 nearest Mg (at first 2.54 Å away) move about 0.2 Å outwards. At a charge of +1, its 2 nearest Si (at first 2.25 Å away) move about 0.05 Å inwards, and its 2 nearest Mg (at first 2.54 Å away) move by under 0.05 Å on average. At a charge of 0, with one unpaired electron and 53% of the atoms' spin on two Si, its 2 nearest Si (at first 2.25 Å away) move about 0.05 Å inwards, and its 2 nearest Mg (at first 2.54 Å away) move about 0.25 Å inwards. At a charge of −1, its 2 nearest Si (at first 2.25 Å away) move about 0.1 Å inwards, and its 2 nearest Mg (at first 2.54 Å away) move about 0.45 Å inwards.", "The charge +2 is stable by only 0.01 eV, which is within this method's error, so it may not be stable at all."]}, "run_times": {"this_property": ["Our DFT code, r²SCAN DFPT permittivity and Born charges with their ground state (8 atoms, 5×5×5 k-mesh, 5×5×5 k-mesh for the density and further k-points of its own for the field's response): 10 s on 16 vCPUs (AMD EPYC).", "Our DFT code, RPA@r²SCAN dielectric matrix at one q-point with its ground state (8 atoms, 4 k-points, 696 empty bands, 150 eV screening cutoff): 8 s on 16 vCPUs (AMD EPYC).", "Our DFT code, DD-RSH-CAM single point (8 atoms, 75 k-points): 20 s on 16 vCPUs (AMD EPYC).", "Our DFT code, DD-RSH-CAM's screened stand-in single point with band energies (8 atoms, 75 k-points, bands at 4 k-points): 37 s on 16 vCPUs (AMD EPYC).", "Our DFT code, r²SCAN single point (8 atoms, 75 k-points): 5 s on 4 vCPUs (AMD EPYC).", "Our DFT code, HSE06 single point with band energies (8 atoms, 75 k-points, bands at 4 k-points): 31 s on 16 vCPUs (AMD EPYC).", "Our DFT code, r²SCAN single point with band energies (8 atoms, 5×5×5 k-mesh, bands at 4 k-points): 7 s on 4 vCPUs (AMD EPYC).", "Our DFT code, r²SCAN DFPT Γ-point phonons, permittivity and Born charges with their ground state (8 atoms, 5×5×5 k-mesh, 5×5×5 k-mesh for the density and further k-points of its own for the field's response): 1.8 min on 4 vCPUs (Intel Xeon).", "pydefect, finite-size charge corrections, 27 runs: 2 to 3 s each on 4 vCPUs, summing to 56 s.", "Its runs, timed or not, include those on the perfect crystal, and the semilocal search for the defect's structures."]}}